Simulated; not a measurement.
{"material": "amorphous Sn₃₈Ga₃₂In₃₀ oxide", "nominal_atomic_percent": {"Ga": 11.9, "In": 11.15, "O": 62.83, "Sn": 14.13}, "how_its_cells_were_made": "The learned potential PET-MAD-S 1.6 cooled 6 melts of about 100 atoms (starting temperature 3300 to 4100 K) at 73 to 91 K/ps, with its pressure corrected to DFT's, to 45% of their starting temperature, and then to 300 K in a few ps. VASP, in r²SCAN+rVV10 without spin, then relaxed each glass's atoms and volume at 0 K. Springs kept the hot anions from pairing. So fast a quench leaves more disorder than a real glass has, and the composition may really crystallise or unmix.", "cell": "Number 3 of 6. One cell's values scatter about the glass's.", "atoms_in_the_cell": {"Ga": 11, "In": 11, "O": 61, "Sn": 14}, "structure": {"method": "A learned potential's quench, last relaxed in r²SCAN+rVV10 by our DFT code.", "cubic_cell_side_angstrom": 10.611, "positions_angstrom": {"Ga": [[3.75, 9.05, 2.76], [8.02, 7.49, 9.94], [1.78, 5.34, 4.04], [6.35, 4.89, 0.29], [6.35, 9.92, 0.81], [8.93, 5.77, 5.47], [4.09, 7.44, 10.53], [8.46, 5.69, 2.28], [8.45, 8.84, 6.05], [6.3, 2.02, 8.54], [5.6, 9.22, 8.42]], "In": [[7.45, 3.22, 5.2], [1.88, 0.07, 7.29], [9.5, 5.02, 8.39], [2.35, 5.31, 8.42], [0.86, 8.28, 10.0], [4.05, 7.99, 6.11], [5.68, 2.45, 2.26], [10.59, 2.67, 6.28], [6.99, 7.95, 3.78], [5.65, 0.5, 5.44], [8.19, 0.35, 3.18]], "O": [[7.94, 6.06, 0.5], [1.29, 7.07, 4.35], [6.65, 6.22, 2.69], [5.41, 0.49, 9.14], [0.66, 7.49, 1.42], [6.6, 8.74, 10.0], [7.29, 3.63, 1.3], [3.92, 2.01, 5.58], [5.61, 3.98, 3.94], [2.15, 4.94, 2.24], [6.28, 4.86, 6.21], [6.34, 2.11, 6.7], [0.05, 6.22, 9.62], [0.72, 4.04, 4.69], [8.0, 9.56, 7.63], [1.83, 10.0, 0.2], [2.45, 6.79, 7.01], [4.54, 10.04, 1.28], [8.62, 4.62, 3.96], [9.35, 8.78, 10.05], [7.84, 6.32, 8.49], [4.89, 9.82, 6.81], [4.79, 7.7, 4.15], [3.6, 2.38, 2.88], [1.9, 9.67, 2.94], [9.12, 7.15, 3.29], [1.39, 1.24, 5.7], [7.74, 7.18, 5.62], [4.12, 4.52, 7.62], [0.9, 3.79, 7.88], [3.51, 5.3, 4.66], [1.54, 2.05, 0.69], [8.92, 4.11, 6.58], [7.0, 1.01, 1.12], [4.0, 7.39, 1.79], [3.94, 8.97, 9.44], [9.73, 3.47, 9.9], [10.11, 4.71, 1.88], [5.4, 7.44, 7.58], [10.15, 8.93, 5.25], [10.52, 1.21, 7.9], [9.24, 2.04, 4.74], [7.96, 1.38, 9.12], [5.29, 6.13, 9.95], [0.53, 9.13, 8.05], [4.74, 4.54, 1.44], [2.33, 9.2, 5.92], [2.5, 1.27, 8.83], [9.32, 1.9, 2.04], [1.01, 1.7, 3.12], [10.1, 0.81, 10.45], [7.39, 9.82, 4.88], [7.2, 9.27, 2.25], [2.01, 4.19, 10.24], [9.9, 9.93, 2.46], [4.17, 10.4, 4.02], [2.43, 6.75, 10.09], [10.21, 6.36, 6.67], [6.46, 3.82, 9.21], [6.67, 1.6, 3.9], [4.35, 2.11, 0.33]], "Sn": [[0.81, 2.39, 9.43], [5.96, 5.58, 8.05], [0.16, 8.31, 3.22], [3.65, 0.3, 10.24], [0.91, 5.63, 0.73], [0.69, 0.42, 1.56], [2.66, 1.12, 4.17], [10.15, 3.19, 3.29], [3.04, 3.33, 1.2], [4.56, 3.86, 5.74], [4.77, 5.8, 3.07], [8.43, 2.26, 0.28], [9.31, 10.42, 8.82], [0.88, 7.84, 6.34]]}}, "density": {"method": "The volume that VASP's r²SCAN+rVV10 gave after the learned potential's quench.", "known_error": "It was 4% from the measured density (root mean square) in 45 oxide glasses and dense films.", "g_per_cm3": 6.49}, "thermal_conductivity": {"method": "Calculated by the harmonic theory of Allen and Feldman, in r²SCAN+rVV10 without spin, by our plane-wave PAW DFT code. That relaxed the cell's atoms again at its volume, to 0.003 eV/Å, and found its force constants by perturbation theory, at 500 eV and Γ. They were interpolated to 4×4×4 wavevectors, with the long-ranged forces of the Born charges. A mode's diffusivity sums its couplings to the others by the heat flux, and we gave that sum's delta function a Gaussian's standard deviation of 1.1 meV, which is four spacings of the lower half of the modes. The modes have Bose–Einstein statistics, and the structure is frozen at every temperature. Anharmonicity, the long free paths of sound waves, any electrons' heat and a film's interfaces are left out.", "known_error": "It usually reads low, and it failed its check on films. For about 55 bulk oxide glasses at room temperature, it gave a median 0.8 of the measured value, and 0.65 to 1.1 for eight in ten. About a quarter of those were measured as diffusivities, which we multiplied by our own heat capacities. For 19 oxide and nitride films the median was 0.8 too, but that range was 0.5 to 1.6, and it predicted the changes between one laboratory's films no better than assuming none. In–Zn and In–Ga–Zn oxides read 0.45 to 0.75, and no oxide of Hf or Zr could be checked. Other temperatures are nearly unchecked, and the cold values can be much lower still, as Si₃N₄'s was at 100 K.", "at_300_k_w_per_m_k": 0.865, "along_x_y_and_z_at_300_k_w_per_m_k": [0.815, 0.888, 0.892], "by_temperature_w_per_m_k": {"100 K": 0.47, "150 K": 0.627, "200 K": 0.736, "250 K": 0.812, "300 K": 0.865, "400 K": 0.931, "500 K": 0.967, "600 K": 0.989}}, "dielectric_response": {"method": "Perturbation theory in r²SCAN+rVV10 by our DFT code, on a shifted 2×2×2 mesh, with the ions' part from the harmonic modes at Γ. One soft mode can dominate that part in a cell.", "known_error": "These weren't themselves checked against measurements. In 356 oxide cells both constants were a median 2% above those of a method in VASP, whose static constant erred by about 25% against measured oxides. That one was 1.6 to 1.8 times too high for five of nine films with much La or Zr, and only 0.4 to 0.6 of the four highest measured constants, those of Nb₂O₅, SrTa₂O₆, LaLuO₃ and a bismuth borate.", "electronic_dielectric_constant": 4.15, "static_dielectric_constant": 14.8, "mean_born_charges_e": {"Ga": 3.07, "In": 3.35, "O": -2.09, "Sn": 4.07}}, "run_times": ["r²SCAN+rVV10 relaxation, perturbation theory with a field and Allen–Feldman sums in our DFT code (97 atoms): 578 s on 16 vCPUs (AMD EPYC)."]}